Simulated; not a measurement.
{"formula": "TaNbFe2", "space_group": "Fm-3m", "property": "relaxed structure and formation energy", "method": {"name": "r²SCAN", "program": "dft", "known_error": "On magnetic metals in our tests, it missed measured formation enthalpies by 0.08 eV per atom and volumes by 2% on average. Its competing phases and elements may have used any of our builds. Put on one zero, their energies agreed within 0.13 meV per atom in nine of ten, but about one magnetic run in fifty ended in another state."}, "notes": ["A learned potential took the relaxation's first steps, and DFT finished it. No distortion of lower symmetry was looked for, except any that an order of spins or orbitals brings, so the crystal may be unstable against one.", "The values with spin–orbit coupling rest on a further run, with no atom moved and the spins started along c. All the others leave it out.", "The hull is built from a list of measured and predicted phases of these elements, in the same method. Most of those were relaxed by a learned potential and then loosely by DFT, which in a few left the potential's cell as it was.", "In our tests the cohesive energies of 22 transition metals missed by 0.4 eV per atom on average, and a compound carries its elements' errors in proportion.", "The states at the Fermi level are averaged over about 0.1 eV.", "The formation energy is relative to bcc Ta, bcc Nb and ferromagnetic bcc Fe.", "Our list of phases has no other structure of this formula, so none was compared.", "r²SCAN puts the magnetic metals Cr, Fe and Co too low in energy beside many of their compounds, so one that has been made can seem unstable, most of all where that element is among its competing phases. In our tests, the formation energies of CoSb, Co₂P, Zr₂Co, HfCo₂, FeGe, FeSi and Cr₃Si lay about 0.1 to 0.2 eV per atom above measured ones, but those of Pt's alloys with Cr or Fe (CrPt₃, FePt, FePt₃ and Fe₃Pt) lay about as far below.", "r²SCAN can give a metal moments that are too large, or that the real one lacks, and can choose the wrong order."], "values": {"formation_energy_eV_per_atom": 0.009, "energy_above_hull_meV_per_atom": 73, "cohesive_energy_eV_per_atom": 5.92, "band_gap_eV": 0.0, "states_at_fermi_level_per_eV_per_atom": 0.7, "unenhanced_sommerfeld_coefficient_mJ_per_K2_per_mol_of_atoms": 1.65, "density_g_per_cm3": 11.07, "volume_Å3_per_atom": 14.46, "magnetic_order": "ferromagnetic", "kind_of_order_is_decided_in_this_method": true, "net_moment_μB_per_formula_unit": 2.05, "formation_energy_with_spin_orbit_eV_per_atom": 0.002, "band_gap_with_spin_orbit_eV": 0.0, "states_at_fermi_level_with_spin_orbit_per_eV_per_atom": 0.74, "dimensions_of_bonding": 3, "is_polar": false, "nearest_neighbours_Å": {"Nb–Fe": 2.66, "Ta–Fe": 2.66}, "neighbours": {"Ta": "8 Fe at 2.66 Å and 6 Nb at 3.07 Å", "Nb": "8 Fe at 2.66 Å and 6 Ta at 3.07 Å", "Fe": "4 Nb at 2.66 Å, 4 Ta at 2.66 Å and 6 Fe at 3.07 Å"}, "lowest_mixture_of_other_formulas": [{"formula": "Ta6Fe7", "space_group": "R-3m", "share_of_atoms": 0.542, "formation_energy_eV_per_atom": -0.094, "structure_is_from": "the Materials Project"}, {"formula": "Nb6Fe7", "space_group": "R-3m", "share_of_atoms": 0.387, "formation_energy_eV_per_atom": -0.033, "structure_is_from": "the Materials Project"}, {"formula": "Nb", "share_of_atoms": 0.071}], "energy_above_that_mixture_meV_per_atom": 73}, "structure": {"cell": {"a": 6.139}, "sites": [["Ta", "4a", 0, 0, 0], ["Nb", "4b", 0.5, 0.5, 0.5], ["Fe", "8c", 0.25, 0.25, 0.25]], "relaxed_in": "r²SCAN", "before_relaxation": {"source": "a calculated one from the Alexandria database", "space_group": "Fm-3m", "cell": {"a": 6.141}, "sites": [["Ta", "4a", 0, 0, 0], ["Nb", "4b", 0.5, 0.5, 0.5], ["Fe", "8c", 0.25, 0.25, 0.25]]}}, "run_times": {"relaxation_and_ground_state": ["The learned potential PET-OMat, first guess at the structure, which DFT may not use (4 atoms): 8 s on 4 vCPUs (AMD EPYC).", "r²SCAN single point, 4 runs (4 atoms, spin-polarised): from 6 s (9×9×9 k-mesh, light settings) to 12 s (864 k-points, light settings) on 4 vCPUs (AMD EPYC), summing to 32 s.", "r²SCAN relaxation (4 atoms, 9×9×9 k-mesh, spin-polarised, 5 steps): 10 s on 4 vCPUs (AMD EPYC).", "r²SCAN relaxation, 5 runs (spin-polarised): from 8 s (4 atoms, 15×15×15 k-mesh, 4 steps) to 72 s (16 atoms, 1,024 k-points, 5 steps) on 16 vCPUs (AMD EPYC), summing to 2.1 min.", "r²SCAN single point, 12 runs (light settings): from 4 s (4 atoms, 9×9×9 k-mesh) to 22 s (8 atoms, 432 k-points, spin-polarised) on 4 vCPUs (AMD EPYC), summing to 2.2 min.", "r²SCAN single point, 3 runs (spin-polarised): from 12 s (16 atoms, 256 k-points, light settings) to 37 s (16 atoms, 1,024 k-points) on 16 vCPUs (AMD EPYC), summing to 69 s.", "r²SCAN single point with band energies (4 atoms, 16×16×16 k-mesh, bands at 132 k-points, spin-polarised): 13 s on 4 vCPUs (AMD EPYC).", "r²SCAN single point with density of states (4 atoms, 13×13×13 k-mesh, spin-polarised): 13 s on 4 vCPUs (AMD EPYC).", "r²SCAN+SOC single point with density of states (4 atoms, 13×13×13 k-mesh): 18 s on 16 vCPUs (AMD EPYC).", "Together these used 70 vCPU-minutes."]}}